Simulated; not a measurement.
{"formula": "ScMg3Pd4", "space_group": "P4/mmm", "property": "electric field gradients and quadrupole couplings", "method": {"name": "r²SCAN", "program": "our DFT code", "known_error": "In our tests on 74 crystals, 83 quadrupole couplings of various elements lay typically 10% from the measured ones, and within 25% four times in five, though small ones can be far off."}, "notes": ["The gradients are for atoms at rest. Vzz is the tensor's principal value of largest size. A coupling is the size of eQVzz/h, for the isotope's tabulated quadrupole moment Q (Stone, IAEA, INDC(NDS)-0833, 2021). A site's number counts its element's sites in the structure's order.", "The gradient at Pd is what is left of large parts that cancel. In our repeats of gradients over 0.3 × 10²¹ V/m² that passed our other checks, our DFT code's and VASP's sizes differed by over a quarter at 3 of 36 sites of Pd and 12 of 55 of Pt."], "caution": "Some of these results are doubtful; see the notes after them.", "values": {"sites": {"Sc": {"Vzz_1e21_V_per_m2": 1.1, "asymmetry": 0.0, "Vzz_axis": "along c", "isotope": "45Sc", "quadrupole_coupling_size_MHz": 5.84, "highest_NQR_line_MHz": 1.25}, "Mg1": {"Vzz_1e21_V_per_m2": 0.44, "asymmetry": 0.0, "isotope": "25Mg", "quadrupole_coupling_size_MHz": 2.09, "highest_NQR_line_MHz": 0.628}, "Mg2": {"Vzz_1e21_V_per_m2": 0.16, "asymmetry": 0.0, "isotope": "25Mg", "quadrupole_coupling_size_MHz": 0.778, "highest_NQR_line_MHz": 0.233}, "Mg3": {"Vzz_1e21_V_per_m2": 0.07, "asymmetry": 0.0, "isotope": "25Mg", "quadrupole_coupling_size_MHz": 0.351, "highest_NQR_line_MHz": 0.105}, "Pd": {"Vzz_1e21_V_per_m2": 4.14, "asymmetry": 0.77, "isotope": "105Pd", "quadrupole_coupling_size_MHz": 66.0, "highest_NQR_line_MHz": 18.1}}}, "structure": {"cell": {"a": 4.56, "c": 6.263}, "sites": [["Sc", "1a", 0, 0, 0], ["Mg", "1b", 0, 0, 0.5], ["Mg", "1c", 0.5, 0.5, 0], ["Mg", "1d", 0.5, 0.5, 0.5], ["Pd", "4i", 0, 0.5, 0.2536]], "relaxed_in": "r²SCAN", "starting_structure": "a calculated one from the Alexandria database"}, "ground_state": {"method": "r²SCAN", "program": "our DFT code", "energy_above_hull_meV_per_atom": 0, "magnetic_order": "none"}, "notes_on_the_results": {"notes": ["At Mg1, Mg2, Mg3 and Pd, a coarser mesh of k-points may change the gradient by up to a quarter, or by 0.04 × 10²¹ V/m² where it is small."]}, "run_times": {"this_property": ["Our DFT code, r²SCAN single point with electric field gradients (8 atoms, 2,916 k-points): 13 s on 16 vCPUs (AMD EPYC).", "Our DFT code, r²SCAN single point with electric field gradients (8 atoms, 1,372 k-points): 25 s on 4 vCPUs (AMD EPYC).", "Together these used 5.1 vCPU-minutes."]}}